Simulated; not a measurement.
{"formula": "CuMg2(PO4)2", "space_group": "P-1", "property": "electric field gradients and quadrupole couplings", "method": {"name": "r²SCAN+U (U = 3 eV on Cu)", "program": "dft", "known_error": "In our tests on 74 crystals, none a known magnet or with a U, 83 quadrupole couplings lay typically 10% from the measured ones, but small ones can be far off, and in four salts with nearly degenerate d orbitals Fe's Mössbauer splittings were mostly 1.6 to 3 times too large."}, "notes": ["The gradients are for atoms at rest. Vzz is the tensor's principal value of largest size. A coupling is the size of eQVzz/h, for the isotope's tabulated quadrupole moment Q (Stone, IAEA, INDC(NDS)-0833, 2021). A site's number counts its element's sites in the structure's order.", "The gradients are those of the magnetic state, whose order, uneven filling of the orbitals or slight distortion can give a site a gradient or an asymmetry that the structure's symmetry forbids. Where it makes a site's atoms differ, the largest is given. An NQR line leaves out the hyperfine field of that order, which would split it.", "The remaining notes are on the crystal's structure and ground state.", "In our tests on ten oxides and oxychlorides of divalent Cu, the gap in r²SCAN with a U missed measured ones by 0.4 eV on average, and was from 1.0 too narrow to 0.4 too wide.", "r²SCAN+U can choose the wrong magnetic order, or give one to a crystal that really has none."], "caution": "Some of these results are doubtful; see the notes after them.", "values": {"sites": {"Cu": {"Vzz_1e21_V_per_m2": -11.2, "asymmetry": 0.03, "Vzz_axis": "at 87° to its shortest bond (to O)", "isotope": "63Cu", "quadrupole_coupling_size_MHz": 59.6, "highest_NQR_line_MHz": 29.8}, "Mg": {"Vzz_1e21_V_per_m2": 1.13, "asymmetry": 0.25, "isotope": "25Mg", "quadrupole_coupling_size_MHz": 5.42, "highest_NQR_line_MHz": 1.61}, "P": {"Vzz_1e21_V_per_m2": -2.14, "asymmetry": 0.39}, "O1": {"Vzz_1e21_V_per_m2": 8.24, "asymmetry": 0.37, "isotope": "17O", "quadrupole_coupling_size_MHz": 5.1, "highest_NQR_line_MHz": 1.49}, "O2": {"Vzz_1e21_V_per_m2": 9.6, "asymmetry": 0.97, "isotope": "17O", "quadrupole_coupling_size_MHz": 5.94, "highest_NQR_line_MHz": 1.58}, "O3": {"Vzz_1e21_V_per_m2": 8.82, "asymmetry": 0.8, "isotope": "17O", "quadrupole_coupling_size_MHz": 5.46, "highest_NQR_line_MHz": 1.49}, "O4": {"Vzz_1e21_V_per_m2": 9.03, "asymmetry": 0.2, "isotope": "17O", "quadrupole_coupling_size_MHz": 5.59, "highest_NQR_line_MHz": 1.66}}}, "structure": {"cell": {"a": 4.84, "b": 5.245, "c": 6.419, "alpha": 71.41, "beta": 86.88, "gamma": 68.52}, "sites": [["Cu", "1a", 0, 0, 0], ["Mg", "2i", 0.2851, 0.2458, 0.3084], ["P", "2i", 0.3603, 0.3544, 0.7748], ["O", "2i", 0.149, 0.6616, 0.6629], ["O", "2i", 0.2381, 0.2236, -0.0039], ["O", "2i", 0.3313, 0.6399, 0.1731], ["O", "2i", 0.3982, 0.1591, 0.6317]], "relaxed_in": "r²SCAN+U (U = 3 eV on Cu)", "starting_structure": "a calculated one from the Open Quantum Materials Database"}, "ground_state": {"method": "r²SCAN+U", "program": "dft", "energy_above_hull_meV_per_atom": 0, "magnetic_order": "ferromagnetic", "kind_of_order_is_decided_in_this_method": false}, "notes_on_the_results": {"notes": ["By Löwdin's projections, Cu's d orbitals hold 9.25 electrons, and dxy + dx²−y² − (dxz + dyz)/2 − dz² is −0.66, with z along the axis of Vzz. These counts move charge from anions to cations, so they compare only between sites with like neighbours, and to about 0.03 electron. A positive imbalance makes Vzz more positive, but uneven p orbitals, which aren't counted, often outweigh it.", "Where the asymmetry is near 1, Vzz's sign and axis say little.", "The remaining notes are on the crystal's structure and ground state.", "The magnetic order is undecided, since the lowest states are too close to rank with confidence.", "The gap depends on the order: in r²SCAN+U and on the same k-points, another state, with opposed spins and no net moment, has a gap that is 0.08 eV wider.", "The electrons with a U may settle in several states, and this is the lowest that a search found in this cell."]}, "run_times": {"this_property": ["r²SCAN+U single point with electric field gradients (13 atoms, 320 k-points, spin-polarised): 34 s on 16 vCPUs (AMD EPYC).", "r²SCAN+U single point (13 atoms, 320 k-points, spin-polarised): 34 s on 16 vCPUs (AMD EPYC).", "Together these used 18 vCPU-minutes."]}}